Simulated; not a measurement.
{"formula": "Sc2Si2O7", "space_group": "Fd-3m", "property": "point defect", "of": {"defect": "O vacancy", "site": ["O", "48f", 0.4261, 0.125, 0.125]}, "method": {"name": "r²SCAN supercell at one k-point, searched from several starting structures in PBEsol, corrected for its size, and set against HSE06's band edges", "program": "VASP 6.6.1, with our DFT code for the band edges and the permittivity, and pydefect 0.10.1 for the correction", "known_error": "Seven anion vacancies' levels were 0.6 eV from measured ones on average; formation energies were 0.5 eV off for Schottky and Frenkel pairs, nearly all in halides, and a like calculation of neutral oxygen vacancies was 0.8 eV off."}, "notes": ["The remaining notes are on the crystal's structure and ground state.", "The measured crystal that matches it was made under high pressure, and may be only metastable at normal pressure.", "A real form can lie above another if it is made at high pressure or temperature. DFT can also misrank two forms, as r²SCAN puts rutile above anatase, and hcp Co above bcc.", "The gap in r²SCAN is typically 20 to 30% too narrow, by our tests."], "caution": "Some of these results are doubtful; see the notes after them.", "values": {"host_band_gap_eV": 5.67, "stable_charges": [2, 1, 0], "further_charges_may_be_stable": true, "transition_levels": [{"charges": "+2/+1", "above_valence_band_eV": 4.07, "below_conduction_band_eV": 1.61}, {"charges": "+1/0", "above_valence_band_eV": 4.08, "below_conduction_band_eV": 1.6}], "formation_energy_with_fermi_level_at_valence_band_top_eV": {"+2": -5.85, "+1": -1.78, "0": 2.3}, "formation_energy_with_fermi_level_in_mid_gap_eV": -0.17, "growth_for_these_energies": {"favours_the_defect": "most", "chemical_potentials_from_elements_at_0_K_eV": {"O": -4.53}, "in_equilibrium_with": ["the phases into which the crystal would decompose, in its place", "elemental Si", "solid SiO₂ from the Materials Project"]}, "opposite_growth": {"chemical_potentials_from_elements_at_0_K_eV": {"O": -1.1}, "in_equilibrium_with": ["the phases into which the crystal would decompose, in its place", "O₂ gas at 1000 K and 1 bar"], "adds_to_formation_energy_eV": 3.43}, "unpaired_electrons": {"+2": 0, "+1": 1, "0": 0}, "capture_of_a_carrier": {"charge_before": 1, "captures": "hole", "zero_phonon_line_eV": 4.07, "relaxation_energy_eV": 1.53, "mean_phonon_energy_meV": 77, "huang_rhys_factor": 19.9, "classical_barrier_to_nonradiative_capture_eV": 1.06, "emission_peak_if_radiative_eV": 2.54, "emission_width_at_300_K_eV": 0.85}}, "structure": {"origin_choice": 2, "cell": {"a": 9.286}, "sites": [["Sc", "16c", 0, 0, 0], ["Si", "16d", 0.5, 0.5, 0.5], ["O", "8a", 0.125, 0.125, 0.125], ["O", "48f", 0.4261, 0.125, 0.125]], "relaxed_in": "r²SCAN", "starting_structure": "a measured one from the Crystallography Open Database"}, "ground_state": {"method": "r²SCAN", "program": "our DFT code", "energy_above_hull_meV_per_atom": 68, "magnetic_order": "none"}, "notes_on_the_results": {"notes": ["Charges from +2 to 0 were calculated, in a supercell of 88 atoms whose images lie 9.3 Å apart. There, at one mean-value k-point, away from Γ, VASP relaxed eight defect structures with PBEsol, and then, with r²SCAN, the best at each charge that the defect held. A relaxation stops, often at its first step in the second functional, once it is predicted to gain under 4 meV more in the first or 8 meV in the second, and that gain is counted. One that runs out of steps may have up to 50 meV left. The size correction (after Kumagai and Oba) uses a static permittivity of 23. Of two sites it is on the one that is lowest at a charge of +2, by 3.26 eV in PBEsol. Its other charges were started only there, and on another site its levels may differ.", "Aligned by the mean electrostatic potential, HSE06's valence-band top lies 0.78 eV below r²SCAN's, and its conduction-band bottom 0.55 eV above r²SCAN's, whose gap is 4.35 eV with the supercell's settings. Unless it is said below, a deep level stays put while those edges move, so its depth changes by that edge's shift.", "At a charge of +2, its 2 nearest Si (at first 1.78 Å away) move about 0.25 Å outwards. At a charge of +1, with one unpaired electron and 63% of the atoms' spin on two Si, two Sc and four O, its 2 nearest Si (at first 1.78 Å away) move about 0.05 Å outwards. At a charge of 0, its 2 nearest Si (at first 1.78 Å away) move about 0.1 Å inwards.", "These energies put the crystal 37 meV per atom above its competing phases of other formulas, so it is taken as level with them, which narrows the chemical potentials' range or fixes them.", "At a charge of +1 the defect can capture a hole from the valence-band top, which frees 4.07 eV. The atoms then move, by 1.8 amu^½ Å in mass-weighted distance, and give 1.53 eV to phonons, so the emission peaks at 2.54 eV. Of that relaxation, 0.43 eV is the correction for the cell's size, mostly for the ions' polarisation beyond it. The motion and its forces are only those within the cell. By the forces that set off that motion, the phonons' mean energy is 77 meV, and so the Huang–Rhys factor is 20. That makes the band 0.81 eV wide at half its height in the cold, and 0.85 eV at 300 K. The two states' parabolas cross 1.1 eV up, which is the classical barrier to capture without light. Any error in HSE06's gap passes into these energies. Stiff modes rule the phonons' mean energy, so the Huang–Rhys factor is a lower bound. The hole is taken from its band's edge, though by this method it first traps itself in this crystal, by 0.56 eV, which would lower the zero-phonon line by as much. In our tests in GaN, this method's emission peaks were 0.15 to 0.9 eV too low.", "No run was made at a negative charge, since the search stops where PBEsol shows no level of the defect's own for more electrons, so such a state isn't ruled out.", "O₂ is taken as no richer than at 1000 K and 1 bar, and all else is at 0 K. With the Fermi level less than 2.92 eV above the valence-band top its energy is below zero, so it would form until it had pushed the Fermi level back.", "The charge +1 is stable by only 0.01 eV, which is within this method's error, so it may not be stable at all. HSE06 often makes so wide a gap too narrow, by a few tenths of an eV or, in the widest, by over 2 eV, so levels may lie further from one edge or both than is given, and one just inside the true gap may be missed. The edges' error also passes into the formation energies of charged states, and of those with a shallow or localised carrier.", "The remaining notes are on the crystal's structure and ground state.", "The crystal lies 68 meV per atom above another structure of this formula, a measured one (COD 1528085) in space group C2/m."]}, "run_times": {"this_property": ["Our DFT code, r²SCAN single point (22 atoms, 4×4×4 k-mesh): 7 s on 4 vCPUs (AMD EPYC).", "Our DFT code, HSE06 single point with band energies (22 atoms, 3×3×3 k-mesh, bands at 3 k-points): 28 s on 16 vCPUs (AMD EPYC).", "Our DFT code, r²SCAN single point with band energies (22 atoms, 5×5×5 k-mesh, bands at 4 k-points): 4 s on 4 vCPUs (Intel Xeon 6975P-C).", "Our DFT code, r²SCAN DFPT Γ-point phonons, permittivity and Born charges with their ground state (22 atoms, 4×4×4 k-mesh, further k-points of its own for the field's response): 33 s on 16 vCPUs (AMD EPYC).", "pydefect, finite-size charge corrections, 9 runs: 2 to 4 s each on 4 vCPUs (AMD EPYC), summing to 26 s.", "Its runs, timed or not, include those on the perfect crystal, and any on an element, but not those behind its hull of competing phases."]}}